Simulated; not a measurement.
{"step": "Ti(CH3)(Cp)* → Ti(Cp)* + CH3*", "abbreviations": {"Cp": "cyclopentadienyl, C5H5"}, "face": "C54-TiSi₂(111)", "about": "Part of a network of reactions for the thermal atomic layer deposition of TiSi2 on itself. The slab was cut from the crystal at rev-vdW-DF2's lattice (a = 4.805, b = 8.267, c = 8.541 Å), and is 6.9 Å thick, with its lowest 42% of atoms held and Si outermost. In rev-vdW-DF2 it had the lowest surface energy of 26 endings of 9 low-index faces that aren't polar, each in its smallest cell, at chemical potentials midway between those of the film's equilibria with its two neighbouring solids. In rev-vdW-DF2's tests of this slab with Cl, CO and an adatom, a finer k-mesh than the energies' moved an energy of adsorption by up to 0.01 eV (1.1%), a wider cell (where the site was the same) by 0.006 eV (0.5%), and more held layers by 0.04 eV (3.5%), where the percentages are of those energies' mean size. The film is taken to be this form of the crystal, though it may grow in another, or be amorphous.", "method": "Plane-wave PAW DFT in our DFT code. rev-vdW-DF2 made the structures and vibrations, from starts that learned potentials proposed, and r²SCAN+rVV10, optB88-vdW and RPBE are single points on those structures. optB88-vdW is close kin to rev-vdW-DF2, so their agreement shows little, and RPBE has no dispersion, so it binds large fragments too weakly. A star marks what is adsorbed. Each fragment is alone in its cell on a clean face, where a film that grows is crowded and rough. Energies are electronic, with no zero-point energy unless they say so. The slab is Ti24Si48, with its lowest 30 atoms held, in a cell of 1.36 nm² by 25 Å, with a dipole correction. Its k-mesh is 2×2 shifted for structures and 3×3 for energies, which are extrapolated from a Gaussian smearing of 0.2 eV. Each energy had a search for lower electronic states. rev-vdW-DF2's also tested for a magnet, and the other methods have spin only where it found one. Wavenumbers are with the slab held still, so by the reduced mass the stretch of a bond to one of its atoms is too low, by up to about half where that atom is much the lighter. Reactants and products are each at their lowest found, and apart, from runs that aren't among those timed here. Atoms count as bonded within 1.22 times the sum of their covalent radii plus 0.1 Å, and hollows of different stacking aren't told apart.", "search": "The learned potential PET-MAD began 18 scans and 40 guesses with the bonds half made, and refined the lowest, which it also tried at 24 other places. Another learned potential climbed from 32 copies of the lowest tops. DFT tried 4 of the lowest paths, and a lower one may exist. Moves between sites and conformers are taken to be faster than the step. One calculator jumped between all these structures, which is the likely cause of any warning on its trajectory's energy.", "known_errors": ["Against 15 barriers of small molecules on Ru, Rh, Ir and NiAl, derived from measurements (three are those of functionals that match molecular beams, one of them RPBE), the mean absolute error was 0.41 eV (46% of the mean size) in rev-vdW-DF2, 0.50 (55%) in r²SCAN+rVV10, 0.35 (39%) in optB88-vdW and 0.16 (18%) in RPBE. On average rev-vdW-DF2 put the 7 from the gas 0.56 eV (77%) too low, the 5 splittings on the surface 0.29 eV (31%) too low and the 3 recombinations 0.28 eV (22%) too high. In rev-vdW-DF2, 29 differences between them of over 0.2 eV (0.87 on average) were 58% off, and 86% had the right sign. So rev-vdW-DF2 missed our pass mark (0.2 eV and 25%, with differences under 50% off and 85% right in sign). RPBE met it. Trends between faces are barely tested. No measured case had a halogen, a precursor or a large ligand, or was on Mo or a silicide.", "In all 26 whole reactions that were checked against tabulated enthalpies (of metal halides, carbonyls and RuO₄), all four methods put the way from the gaseous precursor to the film too far uphill, by a mean 1.6 to 1.9 eV a molecule (47% to 57% of the mean size). Their spread doesn't show this error, and how it's shared among the steps is unknown.", "A random 162 steps were searched again on PET-MAD alone, about three times as hard and from another seed. In rev-vdW-DF2 its top was over 0.1 eV lower (about 14% of a typical barrier) in 24, and that much higher in 11. Only 10 of the lower ones were converged saddles that lead to the products, and those were at most 0.5 eV lower.", "As a test of the program alone, VASP made r²SCAN+rVV10 single points on the same structures for 1099 steps of smaller fragments without spin. Its barriers differed from our DFT code's by a mean 0.004 eV (0.6% of their mean size), and by at most 0.03."], "outcome": "The top is a saddle that was converged on DFT's forces, with a negative curvature along its mode. DFT relaxations from its two sides gave the structures before and after it. Those could stop at 0.05 eV/Å, so either may be a shelf and no true minimum.", "top_above_the_reactants_eV": {"rev-vdW-DF2": 0.12, "r²SCAN+rVV10": 0.14, "optB88-vdW": 0.13, "RPBE": 0.12, "range": "0.02 eV, 16% of their mean size (0.02 eV without RPBE)"}, "reaction_energy_eV": {"rev-vdW-DF2": -1.15, "r²SCAN+rVV10": -1.21, "optB88-vdW": -1.14, "RPBE": -1.34, "range": "0.20 eV, 17% of their mean size (0.07 eV without RPBE)", "signs": "agree"}, "rates": {"about": "By transition-state theory, at kT/h over the highest in free energy of the top and the two sides, with no tunnelling, diffusion or count of equivalent paths. Where two fragments meet, a constant is per site, and is to be multiplied by both coverages. The adsorbate's atoms vibrate harmonically on a rigid slab, with imaginary modes and those under 50 cm⁻¹ raised to that, which understates the entropy of what is loosely bound.", "°C": [200, 300, 400], "forward": {"rev-vdW-DF2_zero_point_change_to_the_top_eV": -0.02, "rev-vdW-DF2_prefactor_over_the_top_at_300_°C_per_s": "4.4e+12", "log10_rate_constant_per_s": {"rev-vdW-DF2": [11.6, 11.8, 12.0], "r²SCAN+rVV10": [11.3, 11.6, 11.8], "optB88-vdW": [11.4, 11.7, 11.8], "RPBE": [11.5, 11.8, 11.9], "range": [0.3, 0.2, 0.2], "range_without_RPBE": [0.3, 0.2, 0.2]}}, "backward": {"rev-vdW-DF2_zero_point_change_to_the_top_eV": -0.03, "rev-vdW-DF2_prefactor_over_the_top_at_300_°C_per_s": "2.2e+12", "log10_rate_constant_per_s": {"rev-vdW-DF2": [-0.8, 1.5, 3.1], "r²SCAN+rVV10": [-1.7, 0.7, 2.5], "optB88-vdW": [-0.9, 1.4, 3.1], "RPBE": [-2.9, -0.2, 1.6], "range": [2.1, 1.7, 1.5], "range_without_RPBE": [0.9, 0.8, 0.6]}}}, "in_rev-vdW-DF2": {"apart": {"Ti(CH3)(Cp)*": "Ti to 4 Si and 1 Ti; C to 1 Ti; H to 1 Ti", "Ti(Cp)*": "Ti to 4 Si and 1 Ti", "CH3*": "C to 1 Si"}, "along_the_path": {"before": {"eV_against_the_top_on_the_structures_mesh": -0.12, "parting_Ti1–C2_Å": 2.28, "bonded": "Ti to 4 Si and 1 Ti; C to 1 Ti; H to 1 Ti"}, "top": {"eV_against_the_top_on_the_structures_mesh": 0.0, "parting_Ti1–C2_Å": 2.35, "bonded": "Ti to 4 Si and 1 Ti; C to 1 Ti; H to 1 Ti"}, "after": {"eV_against_the_top_on_the_structures_mesh": -0.88, "parting_Ti1–C2_Å": 3.97, "bonded": "Ti to 4 Si and 1 Ti; C to 1 Si"}}, "at_the_top": {"bonds_to_the_slab_Å": {"Ti1–Si(s)": [2.63, 2.78, 2.87, 2.89], "Ti1–Ti(s)": [2.89], "C2–Ti(s)": [2.58], "H4–Ti(s)": [2.03]}, "own_bonds_Å": {"Ti1–C2": 2.35, "Ti1–C6": 2.4, "Ti1–C8": 2.43, "C6–C8": 1.42, "Ti1–C10": 2.44, "C8–C10": 1.42, "Ti1–C12": 2.4, "C10–C12": 1.41, "Ti1–C14": 2.38, "C6–C14": 1.42, "C12–C14": 1.43}, "bader_charge_e": 0.38, "bader_charges_e": {"Ti1": 1.35, "C2": -0.52, "C6": -0.14, "C8": -0.15, "C10": -0.12, "C12": -0.13, "C14": -0.13}, "work_function_eV": {"clean": 4.68, "with_it": 4.17}, "d_band_centre_of_the_bonded_atoms_when_clean_eV": 1.08, "largest_move_of_a_slab_atom_Å": 0.16, "wavenumbers_cm-1": "120i 39 64 83 134 154 184 228 267 303 324 356 394 506 590 592 699 794 798 805 825 828 885 890 1000 1010 1049 1058 1125 1247 1254 1296 1358 1365 1409 1422 1433 2504 2940 3028 3128 3135 3144 3148 3156", "structure_Å": "Ti1 0.00 0.00 1.02; C2 -1.94 -1.25 1.44; H3 -2.16 -0.62 2.31; H4 -3.00 -1.32 1.03; H5 -1.76 -2.27 1.80; C6 1.49 -0.39 2.86; H7 2.26 -1.16 2.82; C8 1.67 0.97 2.48; H9 2.59 1.42 2.14; C10 0.45 1.67 2.74; H11 0.27 2.72 2.55; C12 -0.47 0.74 3.25; H13 -1.50 0.96 3.54; C14 0.16 -0.54 3.32; H15 -0.28 -1.46 3.68; Ti(s) 0.06 0.06 -1.87; Si(s) -0.92 -2.14 -0.66; Si(s) 1.79 1.61 -0.59; Si(s) 1.34 -2.25 0.06; Si(s) -1.79 1.65 0.03; Ti(s) -2.87 -0.62 -0.88"}}, "run_times": ["a search for a fragment's poses with the learned potential PET-MAD (87 atoms): 525 s on 16 vCPUs (AMD EPYC).", "a search for a step's saddles with the learned potential PET-MAD (87 atoms): 1,410 s on 16 vCPUs (Intel Xeon).", "rev-vdW-DF2 search for a saddle and its ends in our DFT code, with the learned potential PET-MAD choosing the steps, 2 runs (87 atoms): 712 to 824 s each on 16 vCPUs (AMD EPYC).", "rev-vdW-DF2 relaxation of a slab in our DFT code (72 atoms): 25 s on 16 vCPUs (AMD EPYC).", "rev-vdW-DF2 single point on a slab in our DFT code, with a search for lower electronic states, 3 runs (72 to 87 atoms): 14 to 272 s each on 16 vCPUs (AMD EPYC).", "r²SCAN+rVV10 single point on a slab in our DFT code, with a search for lower electronic states, 2 runs (72 to 87 atoms): 85 to 121 s each on 16 vCPUs (AMD EPYC).", "optB88-vdW single point on a slab in our DFT code, with a search for lower electronic states, 2 runs (72 to 87 atoms): 27 to 42 s each on 16 vCPUs (AMD EPYC).", "RPBE single point on a slab in our DFT code, with a search for lower electronic states, 2 runs (72 to 87 atoms): 19 to 38 s each on 16 vCPUs (AMD EPYC).", "searches for saddles and their ends with a learned potential, and not DFT (87 atoms): 31 s on one shared H100.", "rev-vdW-DF2 force constants of an adsorbate by finite differences in our DFT code, 3 runs (87 atoms): 347 to 717 s each on 16 vCPUs (AMD EPYC, Intel Xeon)."]}